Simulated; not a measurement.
{"title": "an adsorbed RuOCl₂ taking Cl from the terrace, and leaving as RuOCl₃, on Ru(10-10) with 1 Cl on the cell's terrace", "sort": "a metal adatom's uptake of a ligand, and its desorption", "process": "chemical etching, by neutral molecules or atoms in a vacuum, with no ions, light or solvent", "equation": "*RuOCl₂ + *Cl → RuOCl₃(g)", "notation": "A star marks an atom or group that is bound to the metal, and (g) one molecule in the gas. The adatom is written with every ligand that touches it, whether or not that also touches the terrace.", "surface": "Ru(10-10), with one Ru adatom as *RuOCl₂, and 1 further Cl on the terrace in each cell (1.1 per nm²). A learned potential relaxed 240 arrangements, and DFT 3 of the lowest that have just those ligands on the adatom, a further Cl near it and a whole terrace. The lowest that kept those ligands and the terrace in DFT is used, and another form may be lower.", "series": [{"series": "A metal's adatom takes a ligand from the terrace and desorbs (the element that it takes: Cl; the atoms of that element that it already has: 2; its other ligands, which are O atoms: 1; the atoms of that element on the cell's terrace: 1)", "what_changes": "the metal and its face", "here": "Ru on Ru(10-10)"}, {"series": "A metal's adatom takes a ligand from the terrace and desorbs (the metal and its face: Ru on Ru(10-10); the atoms of that element that it already has: 2; its other ligands, which are O atoms: 1; the atoms of that element on the cell's terrace: 1)", "what_changes": "the element that it takes", "here": "Cl"}, {"series": "A metal's adatom takes a ligand from the terrace and desorbs (the metal and its face: Ru on Ru(10-10); the element that it takes: Cl; its other ligands, which are O atoms: 1; the atoms of that element on the cell's terrace: 1)", "what_changes": "the atoms of that element that it already has", "here": 2}, {"series": "A metal's adatom takes a ligand from the terrace and desorbs (the metal and its face: Ru on Ru(10-10); the element that it takes: Cl; the atoms of that element that it already has: 2; the atoms of that element on the cell's terrace: 1)", "what_changes": "its other ligands, which are O atoms", "here": 1}, {"series": "A metal's adatom takes a ligand from the terrace and desorbs (the metal and its face: Ru on Ru(10-10); the element that it takes: Cl; the atoms of that element that it already has: 2; its other ligands, which are O atoms: 1)", "what_changes": "the atoms of that element on the cell's terrace", "here": 1}], "method": {"slab": "The slab was cut from the bulk crystal, with 8 atomic layers. The lowest 4 are held at the bulk's places. For this record DFT relaxed all but the 32 held atoms of the slab's 69 (Ru₆₅OCl₃), in a periodic cell of 10.79 by 10.07 Å at 122° (0.92 nm²) that is 22.5 Å high.", "dft": "Plane-wave PAW DFT, with a cutoff of 540 eV (around which the plane waves fade out), a 3×3 mesh of k-points centred on Γ, Gaussian smearing of 0.2 eV and a dipole correction. Each gas is one molecule in a box, at the same cutoff. Structures were converged on r²SCAN+rVV10's own forces, to 0.03 eV/Å unless a doubt says otherwise, by our optimiser, in which a learned potential only chooses the next point. Each energy is then a single point with a search for lower electronic states, magnetic ones included.", "search": "Paths were searched with the potential PET-MAD (PET-MAD-S 1.6, learned from r²SCAN without spin), with D3(BJ) added. From 2 choices of reacting atoms it relaxed 95 poses with the bonds half made, tried to climb from 2 of them to saddles, and drove the bonds from 10 other starts, and found 12 paths, repeats included. The choices were of these sorts: with Cl pulled along the terrace; with Cl pulled off the terrace. 3 of the lowest paths were then tried in DFT. Each saddle has a negative curvature in DFT, and was followed down on both sides. A lower path, or another reaction altogether, may exist. Beside those counts, a second search from 22 new starts, with another learned potential, offered DFT one further path. Lastly, a learned potential tried 256 hops, turns and uptakes, in search of a lower route, with any minima that the terrace's symmetry or an exchange of like atoms relates taken as one. DFT sized 1 route, by a few steps of relaxation at new minima, and across the proposed modes of new saddles. The record gives the best that DFT then followed, with each saddle converged and followed down on both sides. Not every saddle's vibrations were calculated, and at those without, only a few directions were tested for a second negative curvature.", "zero_point_terms": "They are harmonic, from the vibrations of 9 atoms at and around the reacting bonds, with all the others held.", "warnings": "The optimiser's points go through the program's interface for dynamics, which can warn of a trajectory's energy whenever the search jumps to an unrelated structure. A real change of electronic state at a given structure shows against its single point, and is then listed as a doubt."}, "known_errors": ["This sort of step hasn't been checked against measurements. In a related check of 14 measured bonds of H, O, Cl and I atoms to metals, r²SCAN+rVV10 overbound by a mean 12% (28% in the four with a halogen), where RPBE erred by 5%.", "In 25 such steps whose site and path were searched again, from other seeds and harder, the barrier moved by a mean 0.09 eV (16%). It fell by 0.1 to 0.2 eV in four, and rose by 0.1 to 0.5 eV in six. ", "Energies are electronic ones, extrapolated to no smearing, with no zero-point, thermal or entropy terms and no spin–orbit coupling. They hold for this slab and coverage, and the slab's size wasn't varied for this case.", "The adatom stands for one that a step edge, an ion or earlier etching has supplied, and the cost of making it isn't included. Real metals often etch through a thicker reacted layer, or as dimers and trimers, which weren't calculated."], "doubts": ["The leaving molecule has an open shell, for which semilocal DFT without spin–orbit coupling is less sure. That bears only on the energies to the gas.", "Some of these results are doubtful; see the notes after them."], "reacting_bonds": {"mechanism_searched": "The adatom binds one more Cl, which may also stay bound to the terrace. The path ends at the adsorbed RuOCl₃, if that has a minimum, and the desorption is then given only as an energy.", "bonds_to_form": ["Ru65–Cl69"], "bonds_free_to_break_or_stay": ["Ru54–Cl69", "Ru60–Cl69", "Ru62–Cl69"]}, "outcome": "4 saddles were found on the path. The step's largest rise is from the surface before the step to the products apart. At the path's end the new ligand is on 2 terrace atoms.", "values": [{"quantity": "barrier", "definition": "The energy of saddle 4 less that of the surface before the step. It's the path's largest rise from a minimum to a later saddle. Another of the path's saddles or minima, which is less sure or has reacted further, would give 0.63 eV in RPBE.", "eV": {"r²SCAN+rVV10": 0.51, "rev-vdW-DF2": 0.52}, "zero_point_term_to_add_eV": {"r²SCAN+rVV10": -0.01}}, {"quantity": "reverse barrier", "definition": "The energy of saddle 4 less that of the path's end. It's the largest such rise on the way back from the path's end, from a minimum that has the new bond, and before any clearly lower one that lacks it. Another of the path's saddles or minima, which is less sure or has reacted further, would give 0.06 eV in RPBE.", "eV": {"r²SCAN+rVV10": 0.09, "rev-vdW-DF2": 0.08, "RPBE": 0.0}, "agreement": "The slab's 2 methods with dispersion span 0.01 eV.", "zero_point_term_to_add_eV": {"r²SCAN+rVV10": -0.01}}, {"quantity": "largest rise", "definition": "Each method's own largest rise from one state to a later one, between the reactants and the products, among the states that it calculated. In r²SCAN+rVV10 it's from the surface before the step to the products apart.", "eV": {"r²SCAN+rVV10": 8.27, "rev-vdW-DF2": 7.85, "RPBE": 5.79}, "agreement": "The slab's 2 methods with dispersion span 0.42 eV, or 5% of r²SCAN+rVV10's value.", "zero_point_term_to_add_eV": {"r²SCAN+rVV10": -0.03}}, {"quantity": "reaction energy", "definition": "The energy of the products apart less that of the surface before the step. It's negative where the step releases energy. The surface after was relaxed from an earlier path's end, and may not be in its lowest form.", "eV": {"r²SCAN+rVV10": 8.27, "rev-vdW-DF2": 7.85, "RPBE": 5.79}, "agreement": "The slab's 2 methods with dispersion agree on the sign, and span 0.42 eV, or 5% of r²SCAN+rVV10's value. RPBE, without dispersion, has the same sign as r²SCAN+rVV10.", "zero_point_term_to_add_eV": {"r²SCAN+rVV10": -0.03}}, {"quantity": "reaction energy before anything leaves", "definition": "The energy of the path's end less that of the surface before the step. The path's end may not be the adsorbed product's lowest form.", "eV": {"r²SCAN+rVV10": 0.41, "rev-vdW-DF2": 0.43}, "zero_point_term_to_add_eV": {"r²SCAN+rVV10": 0.0}}, {"quantity": "desorption energy of what leaves", "definition": "The energy of the products apart less that of the path's end. It includes the surface's relaxation afterwards, and no barrier to it was searched for. The path's end may not be the adsorbed product's lowest form.", "eV": {"r²SCAN+rVV10": 7.85, "rev-vdW-DF2": 7.42, "RPBE": 5.23}, "agreement": "The slab's 2 methods with dispersion agree on the sign, and span 0.43 eV, or 5% of r²SCAN+rVV10's value. RPBE, without dispersion, has the same sign as r²SCAN+rVV10.", "zero_point_term_to_add_eV": {"r²SCAN+rVV10": -0.03}}], "rate_constants": {"about": "log₁₀ of rates in s⁻¹ over one saddle at one site, by harmonic transition-state theory. Each takes its method's energies, and r²SCAN+rVV10's quantum vibrations of the atoms that the zero-point terms cover, with those under 50 cm⁻¹ raised to that. The spread is that of the methods with dispersion. It isn't the whole error, since tunnelling, other paths, anharmonic motion and the other atoms' entropy are left out. None is given where a barrier is too low for the theory, or from a molecule that the method binds by under 3kT. They haven't been checked against measurements, and aren't rates of growth or etching.", "tables": [{"of": "From the surface before the step over saddle 4. The products lie above this saddle, so the whole step can be far slower.", "rates": [{"celsius": 25, "log10_per_second": {"r²SCAN+rVV10": 4.0, "rev-vdW-DF2": 3.8, "RPBE": 3.0}, "spread_in_decades": 0.2}, {"celsius": 250, "log10_per_second": {"r²SCAN+rVV10": 7.6, "rev-vdW-DF2": 7.6, "RPBE": 7.1}, "spread_in_decades": 0.0}, {"celsius": 600, "log10_per_second": {"r²SCAN+rVV10": 9.6, "rev-vdW-DF2": 9.5, "RPBE": 9.3}, "spread_in_decades": 0.1}]}, {"of": "Backwards from the path's end over saddle 4.", "rates": [{"celsius": 25, "log10_per_second": {"r²SCAN+rVV10": 11.2, "rev-vdW-DF2": 11.4, "RPBE": null}, "spread_in_decades": 0.2}, {"celsius": 250, "log10_per_second": {"r²SCAN+rVV10": 11.9, "rev-vdW-DF2": 12.0, "RPBE": null}, "spread_in_decades": 0.1}, {"celsius": 600, "log10_per_second": {"r²SCAN+rVV10": 12.2, "rev-vdW-DF2": 12.3, "RPBE": null}, "spread_in_decades": 0.1}]}]}, "notes": ["A separate search found no form of the adsorbed product that lies more than 0.05 eV below the path's end in r²SCAN+rVV10.", "In rev-vdW-DF2 the atoms' moments differ much from r²SCAN+rVV10's in the surface before the step, the surface after the step, saddle 1, saddle 2, saddle 3, saddle 4 and the path's end.", "In RPBE the atoms' moments differ much from r²SCAN+rVV10's in the surface before the step, the surface after the step, saddle 1, saddle 2, saddle 3, saddle 4 and the path's end."], "states": {"about": "All of these are r²SCAN+rVV10's, unless a key names another method. An atom's number is its place in the cell, and a bonded neighbour is any atom within about 1.3 times the sum of the covalent radii, which at a saddle can be a mere contact. Energies count from the surface before the step, with any arriving gas far away. An imaginary wavenumber is from DFT's curvature along a direction that the optimiser's model gave, so its size is a lower limit. Atoms' moments are Hirshfeld's. Where a molecule has no bound empty level, its LUMO is a state of its box. A d band's centre is taken from 10 eV below the Fermi level to 5 eV above. The dipole is the whole cell's, and is positive where its positive end is on top.", "in_order": [{"state": "the surface before the step", "is": "a minimum", "energy_eV": 0.0, "lengths_Å": {"Ru65–Cl69": 4.84, "Ru54–Cl69": 4.39, "Ru60–Cl69": 2.39, "Ru62–Cl69": 4.52}, "bonded_neighbours_Å": {"Ru54": "10 Ru at 2.60 to 2.71", "Ru60": "Cl69 2.39, 8 Ru at 2.61 to 2.72", "Ru62": "O66 2.02, 9 Ru at 2.55 to 2.72", "Ru65": "O66 1.96, Cl67 2.44, Cl68 2.55, Ru49 2.50, Ru62 2.55, Ru63 2.62, Ru55 2.69", "Cl69": "Ru58 2.39, Ru60 2.39"}, "bader_charges_e": {"Ru54": -0.01, "Ru60": 0.16, "Ru62": 0.21, "Ru65": 0.59, "Cl69": -0.47}, "moments_muB": {"cell": -0.44, "Ru54": -0.01, "Ru60": -0.55, "Ru62": 0.09, "Ru65": -0.01, "Cl69": 0.0}, "work_function_eV": 5.23, "d_band_centres_from_the_fermi_level_eV": {"Ru54": -1.9, "Ru60": -1.79, "Ru62": -1.88, "Ru65": -1.54}, "cell's_moment_by_method_muB": {"r²SCAN+rVV10": 0.4, "rev-vdW-DF2": 0.0, "RPBE": 0.0}, "dipole_e_Å": -0.18}, {"state": "the path's start", "is": "a minimum", "energy_eV": 0.0, "lengths_Å": {"Ru65–Cl69": 4.84, "Ru54–Cl69": 4.39, "Ru60–Cl69": 2.39, "Ru62–Cl69": 4.52}}, {"state": "saddle 1", "is": "a saddle", "energy_eV": 0.08, "lengths_Å": {"Ru65–Cl69": 5.27, "Ru54–Cl69": 3.93, "Ru60–Cl69": 2.42, "Ru62–Cl69": 4.53}, "angles_deg": {"Ru54–Cl69–Ru65": 64, "Ru60–Cl69–Ru65": 43, "Ru62–Cl69–Ru65": 29}, "imaginary_wavenumber_per_cm": 61, "bonded_neighbours_Å": {"Ru54": "10 Ru at 2.61 to 2.72", "Ru60": "Cl69 2.42, 8 Ru at 2.57 to 2.70", "Ru62": "O66 2.02, 9 Ru at 2.54 to 2.70", "Ru65": "O66 1.96, Cl67 2.44, Cl68 2.55, Ru49 2.51, Ru62 2.54, Ru63 2.63, Ru55 2.69", "Cl69": "Ru58 2.41, Ru60 2.42, Ru52 2.80"}, "bader_charges_e": {"Ru54": -0.01, "Ru60": 0.14, "Ru62": 0.21, "Ru65": 0.59, "Cl69": -0.48}, "moments_muB": {"cell": -0.75, "Ru54": 0.04, "Ru60": -0.51, "Ru62": 0.08, "Ru65": -0.01, "Cl69": -0.01}, "work_function_eV": 5.15, "dipole_e_Å": -0.14, "other_bonds_since_the_reactants": "Ru52–Cl69 formed"}, {"state": "intermediate 1", "is": "a minimum", "energy_eV": 0.07, "lengths_Å": {"Ru65–Cl69": 5.38, "Ru54–Cl69": 3.78, "Ru60–Cl69": 2.44, "Ru62–Cl69": 4.53}, "other_bonds_since_the_reactants": "Ru52–Cl69 formed"}, {"state": "saddle 2", "is": "a saddle", "energy_eV": 0.42, "lengths_Å": {"Ru65–Cl69": 5.08, "Ru54–Cl69": 2.9, "Ru60–Cl69": 2.39, "Ru62–Cl69": 3.88}, "angles_deg": {"Ru54–Cl69–Ru65": 98, "Ru60–Cl69–Ru65": 139, "Ru62–Cl69–Ru65": 138}, "imaginary_wavenumber_per_cm": 54, "bonded_neighbours_Å": {"Ru54": "10 Ru at 2.61 to 2.76", "Ru60": "Cl69 2.39, 8 Ru at 2.56 to 2.73", "Ru62": "O66 2.01, 9 Ru at 2.53 to 2.71", "Ru65": "O66 1.96, Cl67 2.44, Cl68 2.50, Ru49 2.51, Ru62 2.53, Ru63 2.63, Ru55 2.69", "Cl69": "Ru60 2.39, Ru52 2.46"}, "bader_charges_e": {"Ru54": 0.05, "Ru60": 0.1, "Ru62": 0.22, "Ru65": 0.59, "Cl69": -0.47}, "moments_muB": {"cell": 0.48, "Ru54": 0.05, "Ru60": -0.19, "Ru62": 0.08, "Ru65": 0.0, "Cl69": 0.0}, "work_function_eV": 5.06, "dipole_e_Å": -0.09, "other_bonds_since_the_reactants": "Ru52–Cl69 formed, and Ru58–Cl69 parted"}, {"state": "intermediate 2", "is": "a minimum", "energy_eV": 0.41, "lengths_Å": {"Ru65–Cl69": 4.99, "Ru54–Cl69": 2.59, "Ru60–Cl69": 2.42, "Ru62–Cl69": 3.66}, "other_bonds_since_the_reactants": "Ru52–Cl69 and Ru57–Cl69 formed, and Ru58–Cl69 parted"}, {"state": "saddle 3", "is": "a saddle", "energy_eV": 0.48, "lengths_Å": {"Ru65–Cl69": 4.39, "Ru54–Cl69": 2.45, "Ru60–Cl69": 2.38, "Ru62–Cl69": 3.08}, "angles_deg": {"Ru54–Cl69–Ru65": 89, "Ru60–Cl69–Ru65": 62, "Ru62–Cl69–Ru65": 34}, "imaginary_wavenumber_per_cm": 53, "bonded_neighbours_Å": {"Ru54": "Cl69 2.45, 10 Ru at 2.63 to 2.75", "Ru60": "Cl69 2.38, 8 Ru at 2.56 to 2.72", "Ru62": "O66 2.02, 9 Ru at 2.53 to 2.72", "Ru65": "O66 1.96, Cl67 2.44, Cl68 2.51, Ru49 2.51, Ru62 2.53, Ru63 2.62, Ru55 2.70", "Cl69": "Ru60 2.38, Ru54 2.45"}, "bader_charges_e": {"Ru54": 0.12, "Ru60": 0.11, "Ru62": 0.26, "Ru65": 0.59, "Cl69": -0.47}, "moments_muB": {"cell": 0.18, "Ru54": -0.02, "Ru60": -0.22, "Ru62": 0.09, "Ru65": 0.0, "Cl69": -0.01}, "work_function_eV": 5.09, "dipole_e_Å": -0.1, "other_bonds_since_the_reactants": "Ru58–Cl69 parted"}, {"state": "intermediate 3", "is": "a minimum", "energy_eV": 0.42, "lengths_Å": {"Ru65–Cl69": 3.95, "Ru54–Cl69": 2.48, "Ru60–Cl69": 2.42, "Ru62–Cl69": 2.58}, "other_bonds_since_the_reactants": "Ru58–Cl69 parted"}, {"state": "saddle 4", "is": "a saddle", "energy_eV": 0.51, "lengths_Å": {"Ru65–Cl69": 3.25, "Ru54–Cl69": 3.3, "Ru60–Cl69": 2.36, "Ru62–Cl69": 2.49}, "angles_deg": {"Ru54–Cl69–Ru65": 103, "Ru60–Cl69–Ru65": 90, "Ru62–Cl69–Ru65": 52}, "imaginary_wavenumber_per_cm": 87, "bonded_neighbours_Å": {"Ru54": "10 Ru at 2.59 to 2.71", "Ru60": "Cl69 2.36, 8 Ru at 2.58 to 2.70", "Ru62": "O66 2.08, Cl69 2.49, 9 Ru at 2.60 to 2.78", "Ru65": "O66 1.96, Cl67 2.45, Cl68 2.50, Ru49 2.48, Ru63 2.60, Ru62 2.61, Ru55 2.75", "Cl69": "Ru60 2.36, Ru62 2.49"}, "bader_charges_e": {"Ru54": 0.03, "Ru60": 0.15, "Ru62": 0.32, "Ru65": 0.65, "Cl69": -0.47}, "moments_muB": {"cell": 0.17, "Ru54": -0.02, "Ru60": -0.49, "Ru62": 0.05, "Ru65": 0.29, "Cl69": -0.01}, "work_function_eV": 5.2, "dipole_e_Å": -0.16, "other_bonds_since_the_reactants": "Ru58–Cl69 parted"}, {"state": "the path's end", "is": "a minimum", "energy_eV": 0.41, "lengths_Å": {"Ru65–Cl69": 2.44, "Ru54–Cl69": 3.93, "Ru60–Cl69": 2.42, "Ru62–Cl69": 2.7}, "bonded_neighbours_Å": {"Ru54": "10 Ru at 2.60 to 2.71", "Ru60": "Cl69 2.42, 8 Ru at 2.61 to 2.71", "Ru62": "O66 2.04, 9 Ru at 2.60 to 2.73, Cl69 2.70", "Ru65": "O66 2.00, Cl68 2.40, Cl69 2.44, Cl67 2.46, Ru49 2.60, Ru62 2.61, Ru63 2.71, Ru55 2.76", "Cl69": "Ru60 2.42, Ru65 2.44, Ru62 2.70"}, "bader_charges_e": {"Ru54": -0.01, "Ru60": 0.11, "Ru62": 0.29, "Ru65": 0.72, "Cl69": -0.47}, "moments_muB": {"cell": -0.09, "Ru54": -0.02, "Ru60": -0.43, "Ru62": 0.08, "Ru65": -0.06, "Cl69": -0.02}, "work_function_eV": 5.06, "dipole_e_Å": -0.09, "other_bonds_since_the_reactants": "Ru58–Cl69 parted"}, {"state": "the surface after the step", "is": "a minimum", "bonded_neighbours_Å": {"Ru54": "10 Ru at 2.61 to 2.70", "Ru60": "8 Ru at 2.60 to 2.70", "Ru62": "8 Ru at 2.60 to 2.70"}, "bader_charges_e": {"Ru54": -0.03, "Ru60": -0.05, "Ru62": -0.05}, "moments_muB": {"cell": -0.01, "Ru54": 0.0, "Ru60": -0.77, "Ru62": 0.77}, "work_function_eV": 4.86, "cell's_moment_by_method_muB": {"r²SCAN+rVV10": 0.0, "rev-vdW-DF2": 0.0, "RPBE": 0.0}, "dipole_e_Å": 0.01}, {"state": "the leaving gas", "is": "a molecule of RuOCl₃", "lengths_Å": {"Ru65–Cl69": 2.2}, "bonded_neighbours_Å": {"Ru65": "O66 1.65, Cl68 2.20, Cl69 2.20, Cl67 2.22", "Cl69": "Ru65 2.20"}, "bader_charges_e": {"Ru65": 1.6, "Cl69": -0.35}, "moments_muB": {"molecule": 1.0, "Ru65": 0.61, "O66": 0.16}, "homo_lumo_gap_eV": {"r²SCAN+rVV10": 0.89}}]}, "structures": {"about": "Positions in Å of the reacting groups and the atoms that hold them, with the vacuum along +z. The minima and saddles are r²SCAN+rVV10's. The slab is periodic in its plane, so two bonded atoms may be printed a cell apart.", "the path's start": "Ru49 4.04 5.33 12.95; Ru52 -1.35 1.04 12.98; Ru54 1.36 1.09 13.01; Ru55 1.34 5.26 13.03; Ru57 5.41 7.45 13.77; Ru58 -2.70 3.19 13.75; Ru60 -0.03 3.17 13.77; Ru61 0.00 7.44 13.73; Ru62 2.69 3.19 13.78; Ru63 2.69 7.43 13.70; Ru64 5.37 3.22 13.80; Ru65 2.93 5.29 15.19; O66 4.01 3.65 15.24; Cl67 1.43 7.12 15.78; Cl68 4.93 6.67 15.97; Cl69 -1.38 3.18 15.74", "saddle 1": "Ru49 4.04 5.33 12.95; Ru52 -1.35 1.05 13.02; Ru54 1.37 1.07 13.01; Ru55 1.34 5.26 13.02; Ru57 5.42 7.44 13.77; Ru58 -2.72 3.23 13.73; Ru60 -0.01 3.20 13.75; Ru61 0.00 7.44 13.73; Ru62 2.69 3.19 13.78; Ru63 2.68 7.43 13.70; Ru64 5.37 3.22 13.80; Ru65 2.93 5.29 15.19; O66 4.00 3.64 15.24; Cl67 1.43 7.12 15.79; Cl68 4.90 6.69 15.98; Cl69 -1.40 2.30 15.52", "saddle 2": "Ru49 4.05 5.34 12.95; Ru52 -1.37 1.05 13.01; Ru54 1.40 1.07 12.98; Ru55 1.34 5.27 13.02; Ru57 5.43 7.40 13.83; Ru58 -2.75 3.24 13.69; Ru60 -0.02 3.23 13.74; Ru61 -0.01 7.45 13.74; Ru62 2.70 3.20 13.75; Ru63 2.67 7.41 13.71; Ru64 5.38 3.21 13.79; Ru65 2.92 5.26 15.20; O66 3.99 3.61 15.23; Cl67 1.45 7.11 15.80; Cl68 4.94 6.50 16.01; Cl69 -0.40 1.40 15.24", "saddle 3": "Ru49 4.05 5.34 12.95; Ru52 -1.39 1.05 12.97; Ru54 1.36 1.07 13.03; Ru55 1.34 5.28 13.02; Ru57 5.39 7.41 13.80; Ru58 -2.74 3.21 13.69; Ru60 -0.02 3.23 13.75; Ru61 0.00 7.45 13.74; Ru62 2.70 3.23 13.76; Ru63 2.68 7.44 13.71; Ru64 5.40 3.22 13.80; Ru65 2.94 5.30 15.20; O66 4.02 3.66 15.24; Cl67 1.44 7.12 15.79; Cl68 4.92 6.61 16.01; Cl69 0.64 1.56 15.33", "saddle 4": "Ru49 4.04 5.32 12.94; Ru52 -1.36 1.06 12.99; Ru54 1.35 1.04 12.99; Ru55 1.36 5.30 13.03; Ru57 5.41 7.47 13.77; Ru58 -2.73 3.20 13.69; Ru60 -0.03 3.18 13.75; Ru61 0.00 7.44 13.74; Ru62 2.64 3.18 13.84; Ru63 2.69 7.46 13.70; Ru64 5.42 3.22 13.81; Ru65 3.03 5.37 15.21; O66 4.11 3.73 15.21; Cl67 1.47 7.16 15.79; Cl68 4.99 6.72 16.00; Cl69 1.12 2.80 15.78", "the path's end": "Ru49 4.04 5.34 12.96; Ru52 -1.35 1.07 13.00; Ru54 1.35 1.06 12.99; Ru55 1.36 5.29 13.00; Ru57 5.41 7.46 13.76; Ru58 -2.72 3.19 13.70; Ru60 -0.01 3.19 13.75; Ru61 -0.01 7.44 13.73; Ru62 2.69 3.15 13.77; Ru63 2.68 7.45 13.72; Ru64 5.42 3.24 13.81; Ru65 2.89 5.26 15.30; O66 4.05 3.63 15.22; Cl67 1.44 7.18 15.80; Cl68 4.82 6.56 15.89; Cl69 1.06 3.75 15.84"}, "notes_on_the_results": {"doubts": ["In r²SCAN+rVV10 this slab is slightly lower with weak magnetic moments, which are probably an artefact of the functional.", "The program warned of the electronic state or energy of intermediate 1 (unconfirmed state).", "The program warned of the electronic state or energy of saddle 3 (unconfirmed state).", "The program warned of the electronic state or energy of intermediate 3 (unconfirmed state).", "The program warned of the electronic state or energy of the path's end (unconfirmed state)."]}, "run_times": ["search for an adatom's site with the learned potential PET-MAD and D3(BJ), 2 runs (69 atoms): 450 to 754 s each on 16 vCPUs (AMD EPYC, Intel Xeon).", "r²SCAN+rVV10 relaxation, with the learned potential PET-MAD choosing the steps, 12 runs (64 to 69 atoms): 125 to 3,216 s each on 16 vCPUs (AMD EPYC, AMD EPYC 9755, Intel Xeon, Intel Xeon 6975P-C, Intel Xeon Platinum 8375C).", "r²SCAN+rVV10 single point, with a search for lower electronic states, 22 runs (64 to 69 atoms): 1,189 to 7,211 s each on 16 vCPUs (AMD EPYC, AMD EPYC 9755, Intel Xeon, Intel Xeon 6975P-C).", "r²SCAN+rVV10 relaxations of a molecule in the DFT code, from several shapes and spins (5 atoms): 2,396 s on 8 vCPUs (Intel Xeon).", "search for the step's paths with the learned potential PET-MAD and D3(BJ) (69 atoms): 428 s on 16 vCPUs (Intel Xeon).", "starts for a second search with the learned potential PET-MAD and D3(BJ) (69 atoms): 225 s on 8 vCPUs (AMD EPYC).", "searches for saddles and their ends with a learned potential, and not DFT, 6 runs (69 atoms): 37 to 69 s each on one shared H100.", "single points on a second search's paths with the learned potential PET-MAD and D3(BJ) (69 atoms): 35 s on 4 vCPUs (AMD EPYC).", "r²SCAN+rVV10 search for saddles and their ends in the DFT code, with the learned potential PET-MAD choosing the steps, 2 runs (69 atoms): 4,762 to 24,945 s each on 16 vCPUs (AMD EPYC, Intel Xeon 6975P-C).", "r²SCAN+rVV10 relaxation of a molecule in the DFT code, with the learned potential PET-MAD choosing the steps, 2 runs (5 atoms): 235 to 249 s each on 8 vCPUs (AMD EPYC, AMD EPYC 9755).", "r²SCAN+rVV10 single point of a molecule in the DFT code, with a search for lower electronic states, 2 runs (5 atoms): 97 to 127 s each on 8 vCPUs (AMD EPYC, AMD EPYC 9755).", "rev-vdW-DF2 single point of a molecule in the DFT code, with a search for lower electronic states (5 atoms): 82 s on 8 vCPUs (AMD EPYC 9755).", "RPBE single point of a molecule in the DFT code, with a search for lower electronic states (5 atoms): 35 s on 8 vCPUs (AMD EPYC 9755).", "rev-vdW-DF2 single point, with a search for lower electronic states, 2 runs (69 atoms): 372 to 501 s each on 16 vCPUs (AMD EPYC 9755, Intel Xeon 6975P-C).", "RPBE single point, with a search for lower electronic states, 2 runs (69 atoms): 390 to 549 s each on 16 vCPUs (AMD EPYC 9755, Intel Xeon 6975P-C).", "rev-vdW-DF2 single points on 3 structures in the DFT code, with a search for lower electronic states (69 atoms): 705 s on 16 vCPUs (AMD EPYC).", "RPBE single points on 3 structures in the DFT code, with a search for lower electronic states (69 atoms): 2,801 s on 16 vCPUs (Intel Xeon Platinum 8259CL).", "r²SCAN+rVV10 force constants by finite differences in the DFT code, 6 runs (64 to 69 atoms): 2,197 to 9,667 s each on 16 vCPUs (AMD EPYC, AMD EPYC 9755, Intel Xeon).", "r²SCAN+rVV10 force constants by finite differences in the DFT code (5 atoms): 328 s on 8 vCPUs (AMD EPYC 9755).", "relaxations with a learned potential, and not DFT (69 atoms): 1 s on one shared H100.", "r²SCAN+rVV10 rough relaxation of a proposed saddle across its mode in the DFT code, with the learned potential PET-MAD choosing the steps, 5 runs (69 atoms): 1,048 to 1,719 s each on 16 vCPUs (AMD EPYC 9755).", "r²SCAN+rVV10 rough relaxation of a proposed minimum in the DFT code, with the learned potential PET-MAD choosing the steps, 4 runs (69 atoms): 919 to 1,321 s each on 16 vCPUs (AMD EPYC 9755, Intel Xeon 6975P-C).", "rev-vdW-DF2 single points on 5 structures in the DFT code, with a search for lower electronic states (69 atoms): 1,986 s on 16 vCPUs (Intel Xeon 6975P-C).", "RPBE single points on 5 structures in the DFT code, with a search for lower electronic states (69 atoms): 3,001 s on 16 vCPUs (AMD EPYC 9755)."]}